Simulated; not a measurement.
{"formula": "PtTe2", "space_group": "P-3m1", "property": "orbital make-up of the electronic states", "method": {"name": "r²SCAN+rVV10, with Löwdin's projections of the states", "program": "our DFT code", "known_error": "In our tests on 61 crystals, our DFT code and VASP agreed within 0.05 eV on a centre and 1 point on a share nine times in ten, but another choice of orbitals often changes a share by 10 to 60% of itself, and typically moves a centre by 0.1 eV, or by 0.3 for an early metal's d and 0.7 for a metal's p."}, "notes": ["Our DFT code projects the states on free atoms' orbitals, made orthogonal by Löwdin's method, and our own script averages over energy, so counts and shares are approximate.", "A shell's centre is the mean energy of the middle 80% of its filled states, over all its element's atoms, and its marks are the means around their 10% and 90% points. Its count includes its share of the bonds, so a formally empty shell has one too.", "Energies are from the Fermi level, and states are counted down to −12 eV, or −17 for Te 5s and Te 5p. A shell may have gaps between its marks, so its centre is a mean and needn't be a level. Weight in a distant band can pull a mark far out, and the centre too.", "Densities of states are of both spins, and are converged to about 5%, except beside narrow peaks and in dips. Those at the Fermi level are averaged over about 0.1 eV, so beside a steep edge they take in its tail.", "The rest of the states lies in shells that aren't named, such as most elements' outer s, or in no orbital, as between the atoms. Most metals' empty p shells aren't projected on, so their neighbours' counts and shares take in part of that weight.", "These states are calculated without spin–orbit coupling, which would split Pt 5d and Te 5p."], "values": {"filled_shells": {"Pt 5d": {"electrons_per_atom": 8.8, "centre_eV": -4.34, "lower_mark_eV": -6.0, "upper_mark_eV": -2.5}, "Te 5s": {"electrons_per_atom": 1.9, "centre_eV": -12.08, "lower_mark_eV": -13.4, "upper_mark_eV": -6.8}, "Te 5p": {"electrons_per_atom": 4.1, "centre_eV": -3.95, "lower_mark_eV": -6.6, "upper_mark_eV": -1.2}}, "states_at_the_fermi_level_per_eV_per_atom": 0.4, "mean_states_per_eV_per_atom_in_ranges_from_the_fermi_level": {"−1.5 to 0 eV": 0.33, "−0.3 to 0 eV": 0.25, "0 to 0.3 eV": 0.48, "0 to 1.5 eV": 0.57}, "shares_at_the_fermi_level_percent": {"Te 5p": 60, "Pt 5d": 29, "Te 5s": 6, "the rest": 5}, "states_at_the_fermi_level_per_eV_per_atom_of_its_element": {"Pt 5d": 0.35, "Te 5s": 0.039, "Te 5p": 0.36}}, "structure": {"cell": {"a": 4.041, "c": 5.301}, "sites": [["Pt", "1a", 0, 0, 0], ["Te", "2d", "1/3", "2/3", 0.2569]], "relaxed_in": "r²SCAN+rVV10", "starting_structure": "a measured one from the Crystallography Open Database"}, "ground_state": {"method": "r²SCAN+rVV10", "program": "our DFT code", "energy_above_hull_meV_per_atom": 0, "magnetic_order": "none"}, "notes_on_the_results": {"notes": ["Within 1.5 eV of the Fermi level the density of states, per eV and atom and averaged over about 0.1 eV, is highest (0.70) at the upper end of that range. Within 1.5 eV of the Fermi level it is lowest (0.17) at −0.45 eV."]}, "run_times": {"this_property": ["Our DFT code, r²SCAN+rVV10 single point with density of states (3 atoms, 700 k-points, 4,693-point k-mesh for the density of states): 17 s on 4 vCPUs (AMD EPYC)."]}}